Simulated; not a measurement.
{"formula": "Na4NpO4(OH)3·2H2O", "space_group": "P-1", "property": "electronic permittivity and Born charges", "method": {"name": "HSE06 perturbation theory, with the ions held, on the structure from r²SCAN", "program": "dft", "known_error": "In our tests of HSE06 on 19 crystals without moments, the electronic permittivity was typically 2% from the measured one, and at worst 35% too low, but no tested crystal was molecular or hydrogen-bonded or had Pa or a heavier actinide."}, "notes": ["The indices and the reflectance, at normal incidence, hold well below the gap and above the vibrations, and the polarisability is by Clausius and Mossotti's relation. A single permittivity is a mean over directions, and the single index and the reflectance follow from the mean electronic permittivity. The principal indices are listed lowest first, and the birefringence is their spread.", "Tensors have x along a and y in the plane of a and b, and a Born tensor is that of the atom at its site's listed position, with a row for each direction of the field. An element's sites are numbered in the structure's order.", "The structure's stability wasn't tested in HSE06.", "The values leave out spin–orbit coupling.", "The remaining notes are on the crystal's structure and ground state.", "Where empty 5f levels set the gap, that in r²SCAN can be far narrower than a hybrid functional's, and we haven't tested it against measurement.", "With spin–orbit coupling a gap in r²SCAN is usually too narrow, so it needn't be nearer the real one than the gap without."], "values": {"electronic_permittivity": 2.44, "refractive_index": 1.56, "principal_refractive_indices": [1.53, 1.567, 1.585], "birefringence": 0.055, "reflectance_below_the_gap": 0.048, "electronic_polarisability_Å3_per_formula_unit": 17.8, "electronic_permittivity_tensor": [[2.48, -0.04, 0.04], [-0.04, 2.45, 0.04], [0.04, 0.04, 2.38]], "born_charges_e": [{"site": "Na1", "mean": 1.05, "tensor": [[0.88, -0.16, 0.12], [-0.08, 1.03, -0.02], [0, -0.06, 1.24]]}, {"site": "Na2", "mean": 1.11, "tensor": [[0.97, -0.08, -0.14], [-0.05, 1.22, 0.03], [-0.07, 0.04, 1.13]]}, {"site": "Na3", "mean": 1.04, "tensor": [[1.26, 0.02, 0.06], [-0.03, 0.67, 0], [0.04, -0.09, 1.18]]}, {"site": "Na4", "mean": 1.1, "tensor": [[1.35, 0.11, -0.02], [0.03, 0.81, -0.07], [0.06, -0.08, 1.14]]}, {"site": "Np", "mean": 4.39, "tensor": [[4.89, -0.43, 0.4], [-0.44, 3.99, 0.64], [0.39, 0.52, 4.29]]}, {"site": "O1", "mean": -1.35, "tensor": [[-1.13, -0.4, 0.36], [-0.31, -1.46, 0.46], [0.35, 0.52, -1.46]]}, {"site": "O2", "mean": -1.46, "tensor": [[-2.28, 0.92, 0.09], [0.92, -1.32, 0.04], [0.03, 0.06, -0.79]]}, {"site": "O3", "mean": -1.45, "tensor": [[-0.96, -0.43, -0.6], [-0.39, -1.46, -0.75], [-0.61, -0.75, -1.93]]}, {"site": "O4", "mean": -1.54, "tensor": [[-1.6, 0.01, -0.02], [0.04, -1.52, 0.15], [-0.1, 0.04, -1.49]]}, {"site": "O5", "mean": -1.21, "tensor": [[-0.95, -0.19, 0.22], [-0.13, -1.28, 0.18], [0.15, 0.03, -1.41]]}, {"site": "O6", "mean": -1.29, "tensor": [[-1.17, -0.25, 0.27], [-0.28, -1.31, 0.54], [0.32, 0.54, -1.4]]}, {"site": "O7", "mean": -1.21, "tensor": [[-1.41, 0.44, -0.24], [0.36, -1.32, 0.09], [-0.12, 0.01, -0.91]]}, {"site": "O8", "mean": -1.52, "tensor": [[-2.38, 1.04, 0.05], [1.0, -1.51, 0.05], [0.04, 0.04, -0.69]]}, {"site": "O9", "mean": -1.42, "tensor": [[-1.09, -0.48, -0.64], [-0.5, -1.3, -0.76], [-0.57, -0.66, -1.87]]}, {"site": "H1", "mean": 0.46, "tensor": [[0.31, 0.18, 0.06], [0.1, 0.85, 0.03], [0.03, -0.03, 0.2]]}, {"site": "H2", "mean": 0.56, "tensor": [[0.29, 0.18, -0.02], [0.04, 1.09, -0.05], [0.02, 0.21, 0.28]]}, {"site": "H3", "mean": 0.69, "tensor": [[0.44, 0.09, -0.38], [0.1, 0.37, -0.31], [-0.27, -0.29, 1.27]]}, {"site": "H4", "mean": 0.41, "tensor": [[0.46, 0.12, 0.01], [0.13, 0.5, -0.04], [0.1, 0.07, 0.26]]}, {"site": "H5", "mean": 0.63, "tensor": [[0.41, -0.52, 0.09], [-0.26, 1.14, -0.12], [0.01, -0.06, 0.33]]}, {"site": "H6", "mean": 0.36, "tensor": [[0.41, 0.07, -0.02], [0.08, 0.45, 0.01], [-0.03, -0.02, 0.23]]}, {"site": "H7", "mean": 0.67, "tensor": [[1.29, -0.24, 0.35], [-0.34, 0.37, -0.1], [0.24, -0.04, 0.36]]}]}, "structure": {"cell": {"a": 5.928, "b": 8.036, "c": 10.856, "alpha": 104.14, "beta": 101.1, "gamma": 106.84}, "sites": [["Na", "2i", 0.0256, 0.2208, 0.0933], ["Na", "2i", 0.1124, 0.3536, 0.4235], ["Na", "2i", 0.2895, 0.0331, 0.5843], ["Na", "2i", 0.4461, 0.1589, 0.9243], ["Np", "2i", 0.1353, 0.9136, 0.2485], ["O", "2i", 0.0178, 0.1984, 0.5958], ["O", "2i", 0.0779, 0.9469, 0.7473], ["O", "2i", 0.1112, 0.2741, 0.8964], ["O", "2i", 0.25, 0.5791, 0.6367], ["O", "2i", 0.2561, 0.6343, 0.8827], ["O", "2i", 0.2905, 0.0361, 0.0924], ["O", "2i", 0.3181, 0.4511, 0.2787], ["O", "2i", 0.3533, 0.7806, 0.24], ["O", "2i", 0.3794, 0.1035, 0.3929], ["H", "2i", 0.093, 0.331, 0.629], ["H", "2i", 0.2087, 0.5119, 0.8916], ["H", "2i", 0.2528, 0.6142, 0.7858], ["H", "2i", 0.3517, 0.6859, 0.6213], ["H", "2i", 0.3308, 0.5694, 0.266], ["H", "2i", 0.428, 0.1472, 0.1441], ["H", "2i", 0.4904, 0.4546, 0.3095]], "relaxed_in": "r²SCAN", "starting_structure": "a measured one from the Crystallography Open Database"}, "ground_state": {"method": "r²SCAN", "program": "dft", "energy_above_hull_meV_per_atom": 1, "magnetic_order": "none"}, "run_times": {"this_property": ["HSE06 single point (42 atoms, 12 k-points): 3.6 min on 16 vCPUs (Intel Xeon).", "HSE06 DFPT permittivity and Born charges with their ground state (42 atoms, 12 k-points): 10 min on 32 vCPUs (Intel Xeon).", "Together these used 6.5 vCPU-hours."]}}